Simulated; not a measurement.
{"formula": "Sr2CaSnS4", "space_group": "P2/m", "property": "relaxed structure and formation energy", "method": {"name": "r²SCAN+rVV10", "program": "dft", "known_error": "On compounds with a large volume per atom in our tests, it missed measured formation enthalpies by 0.06 eV per atom and volumes by 1.7% on average. Its competing phases and elements may have used any of our builds. Put on one zero, their energies agreed within 0.13 meV per atom in nine of ten, but about one magnetic run in fifty ended in another state."}, "notes": ["A learned potential took the relaxation's first steps, and DFT finished it. No distortion of lower symmetry was looked for, except any that an order of spins or orbitals brings, so the crystal may be unstable against one.", "The values with spin–orbit coupling rest on a further run, with no atom moved. All the others leave it out.", "The hull is built from a list of measured and predicted phases of these elements, in the same method. Most of those were relaxed by a learned potential and then loosely by DFT, which in a few left the potential's cell as it was.", "A label such as Sr1 counts that element's sites, in the structure's order.", "Our list of phases has no other structure of this formula, so none was compared.", "The gap in r²SCAN+rVV10 is typically 20 to 30% too narrow, by our tests."], "structure": {"cell": {"a": 7.19, "b": 4.164, "c": 7.246, "beta": 109.43}, "sites": [["Sr", "1a", 0, 0, 0], ["Sr", "1f", 0, 0.5, 0.5], ["Ca", "1e", 0.5, 0.5, 0], ["Sn", "1g", 0.5, 0, 0.5], ["S", "2m", 0.2605, 0, 0.7578], ["S", "2n", 0.2574, 0.5, 0.2473]], "relaxed_in": "r²SCAN+rVV10", "before_relaxation": {"source": "a calculated one from the Alexandria database", "space_group": "P2/m", "cell": {"a": 7.252, "b": 4.195, "c": 7.303, "beta": 109.42}, "sites": [["Sr", "1a", 0, 0, 0], ["Sr", "1f", 0, 0.5, 0.5], ["Ca", "1e", 0.5, 0.5, 0], ["Sn", "1g", 0.5, 0, 0.5], ["S", "2m", 0.2602, 0, 0.7578], ["S", "2n", 0.2566, 0.5, 0.2465]]}}, "values": {"formation_energy_eV_per_atom": -1.942, "energy_above_hull_meV_per_atom": 57, "cohesive_energy_eV_per_atom": 4.68, "band_gap_eV": 1.95, "gap_is_direct": false, "least_direct_gap_eV": 2.27, "density_g_per_cm3": 3.75, "volume_Å3_per_atom": 25.57, "magnetic_order": "none", "formation_energy_with_spin_orbit_eV_per_atom": -1.939, "band_gap_with_spin_orbit_eV": 1.94, "least_direct_gap_with_spin_orbit_eV": 2.24, "dimensions_of_bonding": 3, "is_polar": false, "nearest_neighbours_Å": {"Ca–S": 2.89, "Sn–S": 2.93, "Sr–S": 2.96}, "neighbours": {"Sr1": "6 S at 2.96 Å [SrS₆ octahedron]", "Sr2": "6 S (4 at 3.00 and 2 at 3.01 Å) [SrS₆ octahedron]", "Ca": "6 S at 2.89 Å [CaS₆ octahedron]", "Sn": "6 S at 2.93 Å [SnS₆ octahedron]", "S1": "2 Ca at 2.89 Å, 1 Sn at 2.93 Å and 3 Sr (1 at 2.96 and 2 at 3.00 Å)", "S2": "1 Ca at 2.89 Å, 2 Sn at 2.93 Å and 3 Sr (2 at 2.96 and 1 at 3.01 Å)"}, "lowest_mixture_of_other_formulas": [{"formula": "SrSnS2", "space_group": "P2_1/c", "share_of_atoms": 0.5, "formation_energy_eV_per_atom": -1.512, "structure_is_by_analogy": true}, {"formula": "CaS", "space_group": "Fm-3m", "share_of_atoms": 0.25, "formation_energy_eV_per_atom": -2.485, "structure_is_from": "the Materials Project"}, {"formula": "SrS", "space_group": "Fm-3m", "share_of_atoms": 0.25, "formation_energy_eV_per_atom": -2.489, "structure_is_from": "the Materials Project"}], "energy_above_that_mixture_meV_per_atom": 57}, "notes_on_the_results": {"notes": ["Through its 6 S, Sr1 shares edges with 6 Sr, 4 Ca and 2 Sn, and corners with 6 Sn. Through its 6 S, Sr2 shares edges with 6 Sr, 2 Ca and 4 Sn, and corners with 6 Ca. Through its 6 S, Ca shares edges with 6 Sr, 2 Ca and 4 Sn, and corners with 6 Sr. Through its 6 S, Sn shares edges with 6 Sr, 4 Ca and 2 Sn, and corners with 6 Sr.", "The formation energy is relative to fcc Sr (ferromagnetic in r²SCAN+rVV10, unlike the real metal; the moments lower that metal by about 8 meV per Sr atom), fcc Ca, grey Sn and orthorhombic S₈.", "No moments survive from a start with parallel spins.", "The band gap is indirect, from the zone-boundary point k = (0, 0, 0.5) to Γ. The least direct gap lies at the zone-boundary point k = (0.5, 0, 0). Here k is in the reciprocal axes of the conventional cell."]}, "run_times": {"relaxation_and_ground_state": ["The learned potential PET-MAD, first guess at the structure, which DFT may not use (8 atoms): 14 s on 4 vCPUs (AMD EPYC).", "r²SCAN+rVV10 single point, 2 runs (8 atoms): 6 s (32 k-points) and 15 s (48 k-points, spin-polarised) on 4 vCPUs (AMD EPYC).", "r²SCAN+rVV10 relaxation (8 atoms, 48 k-points, 6 steps): 15 s on 4 vCPUs (AMD EPYC).", "r²SCAN+rVV10 relaxation (8 atoms, 200 k-points, 2 steps): 11 s on 16 vCPUs (AMD EPYC).", "r²SCAN+rVV10 single point with band energies (8 atoms, 48 k-points, bands at 115 k-points): 13 s on 16 vCPUs (AMD EPYC).", "r²SCAN+rVV10 single point with band energies (8 atoms, 48 k-points, bands at 53 k-points): 11 s on 4 vCPUs (AMD EPYC).", "r²SCAN+rVV10+SOC single point with band energies (8 atoms, 32 k-points, bands at 12 k-points): 8 s on 16 vCPUs (AMD EPYC).", "Together these used 13 vCPU-minutes."]}}